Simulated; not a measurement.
{"formula": "GaTi8N4", "space_group": "I4/m", "property": "electric field gradients and quadrupole couplings", "method": {"name": "r²SCAN", "program": "dft", "known_error": "In our tests on 74 crystals, 83 quadrupole couplings of various elements lay typically 10% from the measured ones, and within 25% four times in five, though small ones can be far off."}, "notes": ["The gradients are for atoms at rest. Vzz is the tensor's principal value of largest size. A coupling is the size of eQVzz/h, for the isotope's tabulated quadrupole moment Q (Stone, IAEA, INDC(NDS)-0833, 2021). A site's number counts its element's sites in the structure's order."], "caution": "Some of these results are doubtful; see the notes after them.", "structure": {"cell": {"a": 10.366, "c": 3.021}, "sites": [["Ga", "2a", 0, 0, 0], ["Ti", "8h", 0.0415, 0.3394, 0], ["Ti", "8h", 0.3161, 0.3537, 0], ["N", "8h", 0.1538, 0.6802, 0]], "relaxed_in": "r²SCAN", "starting_structure": "a calculated one from the Alexandria database"}, "values": {"sites": {"Ga": {"Vzz_1e21_V_per_m2": 3.26, "asymmetry": 0.0, "Vzz_axis": "along c (towards a neighbouring Ga)", "isotope": "69Ga", "quadrupole_coupling_size_MHz": 13.5, "highest_NQR_line_MHz": 6.75}, "Ti1": {"Vzz_1e21_V_per_m2": 5.56, "asymmetry": 0.66, "isotope": "49Ti", "quadrupole_coupling_size_MHz": 33.2, "highest_NQR_line_MHz": 6.79}, "Ti2": {"Vzz_1e21_V_per_m2": 1.84, "asymmetry": 0.88, "isotope": "49Ti", "quadrupole_coupling_size_MHz": 11.0, "highest_NQR_line_MHz": 2.16}, "N": {"Vzz_1e21_V_per_m2": -0.57, "asymmetry": 0.87, "isotope": "14N", "quadrupole_coupling_size_MHz": 0.282, "highest_NQR_line_MHz": 0.273}}}, "ground_state": {"method": "r²SCAN", "program": "dft", "energy_above_hull_meV_per_atom": 49, "magnetic_order": "none"}, "notes_on_the_results": {"notes": ["By Löwdin's projections, Ga's p orbital along the axis of Vzz holds 0.79 electrons, and the two across it 0.99 each on average. These counts move charge from anions to cations, so they compare only between sites with like neighbours, and to about 0.03 electron. In our tests such counts followed large changes of a gradient, but not always those of about 10%.", "At Ti1, Ti2 and N, a coarser mesh of k-points may change the gradient by up to a quarter, or by 0.04 × 10²¹ V/m² where it is small.", "Where the asymmetry is near 1, Vzz's sign and axis say little.", "The remaining notes are on the crystal's structure and ground state.", "The crystal's relaxation began in space group C2/m with 13 atoms in the primitive cell, and ended within 0.03 Å of the higher symmetry of space group I4/m."]}, "run_times": {"this_property": ["r²SCAN single point with electric field gradients, 2 runs (13 atoms): 12 s (625 k-points) and 23 s (1,080 k-points) on 16 vCPUs (AMD EPYC).", "r²SCAN single point (13 atoms, 625 k-points): 18 s on 16 vCPUs (AMD EPYC).", "Together these used 14 vCPU-minutes."]}}